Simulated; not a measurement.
{"formula": "Bi2ZnMnO6", "space_group": "P4mm", "property": "relaxed structure and formation energy", "method": {"name": "r²SCAN+U (U = 1.7 eV on Mn)", "program": "dft", "known_error": "On oxides and halides with a U in our tests, it missed measured formation enthalpies by 0.03 eV per atom and volumes by 1% on average. Its competing phases and elements may have used any of our builds. Put on one zero, their energies agreed within 0.13 meV per atom in nine of ten, but about one magnetic run in fifty ended in another state."}, "notes": ["A learned potential took the relaxation's first steps, and DFT finished it. No distortion of lower symmetry was looked for, except any that an order of spins or orbitals brings, so the crystal may be unstable against one.", "The values with spin–orbit coupling rest on a further run, with no atom moved and the spins started along c. All the others leave it out. In our tests on four compounds of Pb, formation energies lay 0.12 eV per atom below measured enthalpies on average without the coupling, and 0.03 below with it.", "The hull is built from a list of measured and predicted phases of these elements, in the same method. Most of those were relaxed by a learned potential and then loosely by DFT, which in a few left the potential's cell as it was.", "The energies of the metals with a U, and of O₂, F₂ and Cl₂, each have a shift that is fitted to measured formation enthalpies.", "A label such as O1 counts that element's sites, in the structure's order.", "The formation energy is relative to rhombohedral Bi, hcp Zn, Mn's fitted energy and O₂'s fitted energy.", "Our list of phases has no other structure of this formula, so none was compared.", "Its gap is called direct or indirect in the zone of the magnetic cell, which is twice as large as the crystal's primitive cell and folds its bands.", "In our tests on oxides, the gap in r²SCAN with a U missed measured ones by 0.5 eV on average, and was about as often too wide as too narrow.", "r²SCAN+U can choose the wrong magnetic order, or give one to a crystal that really has none."], "structure": {"cell": {"a": 5.282, "c": 4.593}, "sites": [["Bi", "2c", 0.5, 0, 0], ["Zn", "1a", 0, 0, 0.4549], ["Mn", "1b", 0.5, 0.5, 0.4043], ["O", "1a", 0, 0, 0.8652], ["O", "1b", 0.5, 0.5, 0.7887], ["O", "4d", 0.259, 0.259, 0.2981]], "relaxed_in": "r²SCAN+U (U = 1.7 eV on Mn)", "before_relaxation": {"source": "a calculated one from the Alexandria database", "space_group": "P4mm", "cell": {"a": 5.323, "c": 4.759}, "sites": [["Bi", "2c", 0.5, 0, 0], ["Zn", "1a", 0, 0, 0.4561], ["Mn", "1b", 0.5, 0.5, 0.4013], ["O", "1a", 0, 0, 0.8569], ["O", "1b", 0.5, 0.5, 0.7819], ["O", "4d", 0.2575, 0.2575, 0.2907]]}}, "values": {"formation_energy_eV_per_atom": -1.507, "energy_above_hull_meV_per_atom": 98, "band_gap_eV": 1.02, "gap_is_direct": false, "least_direct_gap_eV": 1.15, "density_g_per_cm3": 8.22, "volume_Å3_per_atom": 12.82, "magnetic_order": "antiferromagnetic", "kind_of_order_is_decided_in_this_method": true, "net_moment_μB_per_formula_unit": 0.0, "formation_energy_with_spin_orbit_eV_per_atom": -1.413, "band_gap_with_spin_orbit_eV": 0.97, "dimensions_of_bonding": 3, "is_polar": true, "nearest_neighbours_Å": {"Mn–O": 1.77, "Zn–O": 1.88, "Bi–O": 2.32}, "neighbours": {"Bi": "8 O (4 at 2.32, 2 at 2.71 and 2 at 2.81 Å)", "Zn": "5 O (1 at 1.88 and 4 at 2.06 Å) [ZnO₅ square pyramid; 1 more O at 2.71 Å]", "Mn": "5 O (1 at 1.77 and 4 at 1.86 Å) [MnO₅ square pyramid]", "O1": "1 Zn at 1.88 Å and 4 Bi at 2.71 Å", "O2": "1 Mn at 1.77 Å and 4 Bi at 2.81 Å", "O3": "1 Mn at 1.86 Å, 1 Zn at 2.06 Å (Mn–O–Zn 144°) and 2 Bi at 2.32 Å"}, "shortest_distances_of_other_pairs_Å": {"Bi–Mn": 3.23, "Bi–Zn": 3.37, "Bi–Bi": 3.73, "Zn–Mn": 3.74}, "lowest_mixture_of_other_formulas": [{"formula": "Bi2O3", "space_group": "P2_1/c", "share_of_atoms": 0.4, "formation_energy_eV_per_atom": -1.373, "structure_is_from": "the Materials Project"}, {"formula": "Zn2MnO4", "space_group": "P4_322", "share_of_atoms": 0.35, "formation_energy_eV_per_atom": -1.81, "structure_is_by_analogy": true}, {"formula": "Bi3Mn3O11", "space_group": "Pn-3", "share_of_atoms": 0.17, "formation_energy_eV_per_atom": -1.637, "structure_is_by_analogy": true}, {"formula": "BiMn2O5", "space_group": "Pbam", "share_of_atoms": 0.08, "formation_energy_eV_per_atom": -1.814, "structure_is_from": "the Materials Project"}], "energy_above_that_mixture_meV_per_atom": 98}, "notes_on_the_results": {"notes": ["Through its 8 O, Bi shares faces with 4 Bi, edges with 2 Zn and 2 Mn, and corners with 4 Bi, 2 Zn and 2 Mn. Through its 5 O, Zn shares edges with 4 Bi, and corners with 4 Bi and 4 Mn. Through its 5 O, Mn shares edges with 4 Bi, and corners with 4 Bi and 4 Zn.", "The strongest bonds, judged by their lengths, form layers, but the longer bonds between those, of which the shortest is Zn–O at 2.71 Å, add up to enough for the network to count as three-dimensional.", "Occupations of the d shells' natural orbitals, out of 1 for each spin, with U = 1.7 eV on Mn: Mn, majority 0.99 × 3, 0.49, 0.47 and minority 0.33, 0.29, 0.19 × 2, 0.10."]}, "run_times": {"relaxation_and_ground_state": ["The learned potential PET-OMat, first guess at the structure, which DFT may not use (10 atoms): 10 s on 4 vCPUs (Intel Xeon).", "r²SCAN+U single point, 8 runs (spin-polarised): from 14 s (10 atoms, 72 k-points) to 25 s (20 atoms, 64 k-points, light settings) on 4 vCPUs, summing to 2.4 min.", "r²SCAN+U relaxation (10 atoms, 128 k-points, spin-polarised, 8 steps): 54 s on 4 vCPUs (Intel Xeon).", "r²SCAN+U relaxation, 2 runs (spin-polarised): 13 s (10 atoms, 288 k-points, 2 steps) and 18 s (20 atoms, 144 k-points, 4 steps) on 16 vCPUs (AMD EPYC).", "r²SCAN+U single point (10 atoms, 128 k-points, light settings): 10 s on 4 vCPUs (AMD EPYC).", "r²SCAN+U relaxation, 2 runs (10 atoms): 2.1 min (288 k-points, 8 steps) and 3.3 min (128 k-points, 13 steps) on 4 vCPUs.", "r²SCAN+U relaxation (10 atoms, 686 k-points, 2 steps): 23 s on 16 vCPUs (AMD EPYC).", "r²SCAN+U single point with band energies, 6 runs (20 atoms, 144 k-points, spin-polarised): from 11 s (bands at 6 k-points) to 24 s (bands at 33 k-points) on 16 vCPUs, summing to 96 s.", "r²SCAN+U single point with band energies (20 atoms, 24 k-points, bands at 10 k-points, spin-polarised): 21 s on 4 vCPUs (Intel Xeon).", "r²SCAN+U+SOC single point with band energies (20 atoms, 24 k-points, bands at 10 k-points): 15 s on 16 vCPUs (AMD EPYC).", "Together these used 82 vCPU-minutes."]}}